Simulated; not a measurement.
{"material": "amorphous Zn₀.₉Ga₀.₁O₁.₀₅ on 4H-SiC", "family": "amorphous insulators on GaN and silicon carbide", "design": {"channel": "4H-SiC", "host": "Zn", "guest": "Ga", "share": 0.1, "nitrogen": 0}, "what": "one cell of amorphous Zn₀.₉Ga₀.₁O₁.₀₅", "formula": "Ga6Zn58O67", "method": "Quenched from the melt with the learned potential PET-MAD, which also gave the vibrations, and relaxed with its cell in r²SCAN (our DFT code). The gap with vibrations is from one snapshot, so its difference from the gap at rest is noisy. A gap is at Γ. It passes over one filled level for every 20 anions, and up to as many empty ones that are spread over fewer than ten atoms. The optical permittivity is from r²SCAN in VASP.", "check_against_measurements": {"summary": "Barriers for holes were compared with 18 photoemission values from three groups, mostly of simple oxides on GaN. A change of insulator within one group's values was 0.63 eV off, against 1.03 eV for predicting no change, but among the metal oxides alone it was hardly better than predicting no change. Barriers for electrons failed the same check (1.6 eV off, no better than no change), and oxynitrides, the interface's own dipole and the other properties are unchecked.", "properties": {"barrier for holes": {"bar": "missed, with an error in a change of 0.63 eV, where 0.5 was allowed and predicting no change gives 1.03", "least_change_taken_as_resolved": "0.65 eV"}}, "failed": {"barrier for electrons": "an error in a change of 1.63 eV, against a bar of 0.50 and 1.60 for predicting no change"}}, "known_limit": "Against 12 measured cases on GaN and SiC, ten of this method's conduction edges were within about 0.8 eV, as often high as low. MgO's was about 3 eV too low, and that of an oxide of Al and Ti 1.5 eV too high. So a change in the barrier for electrons between insulators was no better than predicting none.", "caveats": ["By our own rule, a cell is partly crystallised if its cations' strongest Bragg peak is over half a perfect crystal's. Glassy ones have 0.15 to 0.4 of it, and some lie between.", "The hybrid's gaps of these glasses can miss those of real films by about 2 eV either way. Silica's is 9.9 eV against a measured 8.9 (Afanas'ev and Stesmans, 2000), and MgO's barriers on GaN are 2.3 eV for holes and 0.1 for electrons, against a measured 1.2 and 2.8 (Supardan and colleagues, 2019)."], "quench_ps": 15.6, "partly_crystallised": false, "density_g_cm3": 5.291, "optical_permittivity_zz": 4.126, "gap_ev": {"r2scan": 1.442, "hse06": 2.656, "dielectric_dependent_pbe0": 3.304, "dielectric_dependent_pbe0_with_vibrations": 3.124}, "cations": {"Ga": {"anions_around": 4.333, "median_bond_angstrom": 1.863}, "Zn": {"anions_around": 3.966, "median_bond_angstrom": 1.983}}, "largest_force_left_ev_angstrom": 0.017, "structure_from_learned_potential": {"lattice_angstrom": [[11.865, 0.0, 0.0], [0.0, 11.865, 0.0], [0.0, 0.0, 11.865]], "sites_fractional": [["Zn", 0.7411, 0.4524, 0.5437], ["Zn", 0.2318, 0.879, 0.9562], ["Zn", 0.5402, 0.0176, 0.5999], ["Zn", 0.3857, 0.1575, 0.3461], ["O", 0.3196, 0.2082, 0.5168], ["O", 0.5827, 0.976, 0.1394], ["O", 0.5478, 0.4706, 0.1384], ["O", 0.9, 0.4925, 0.5416], ["Zn", 0.6004, 0.9416, 0.3558], ["O", 0.9535, 0.5917, 0.0703], ["Zn", 0.3878, 0.8256, 0.4978], ["O", 0.4704, 0.0345, 0.9335], ["O", 0.9494, 0.3797, 0.2318], ["Zn", 0.5928, 0.735, 0.7397], ["O", 0.7933, 0.7374, 0.4614], ["O", 0.14, 0.0098, 0.0536], ["Zn", 0.743, 0.8285, 0.5911], ["Zn", 0.1094, 0.3443, 0.3061], ["Zn", 0.3298, 0.1256, 0.8478], ["O", 0.4171, 0.4132, 0.6024], ["O", 0.9226, 0.2781, 0.0071], ["O", 0.752, 0.3125, 0.4429], ["Zn", 0.8616, 0.8513, 0.3634], ["O", 0.8874, 0.0977, 0.4269], ["Zn", 0.7392, 0.9423, 0.1051], ["Zn", 0.9821, 0.4328, 0.6583], ["O", 0.4766, 0.7066, 0.1516], ["O", 0.1521, 0.7323, 0.9463], ["Zn", 0.2566, 0.0529, 0.5061], ["Zn", 0.4307, 0.2481, 0.6301], ["Ga", 0.2401, 0.5853, 0.3636], ["Zn", 0.9963, 0.2357, 0.14], ["O", 0.0127, 0.7323, 0.6009], ["Zn", 0.7001, 0.2405, 0.683], ["Zn", 0.8687, 0.9818, 0.89], ["O", 0.2321, 0.9983, 0.8305], ["Zn", 0.4243, 0.748, 0.9947], ["Zn", 0.9453, 0.4486, 0.9797], ["O", 0.6674, 0.9517, 0.5163], ["Zn", 0.1241, 0.3485, 0.8269], ["O", 0.3595, 0.6056, 0.9411], ["O", 0.5796, 0.7725, 0.9194], ["Zn", 0.6386, 0.1223, 0.9272], ["Zn", 0.0573, 0.0744, 0.385], ["Zn", 0.9199, 0.784, 0.726], ["O", 0.1018, 0.0365, 0.5631], ["O", 0.6178, 0.5226, 0.4667], ["Zn", 0.2673, 0.4727, 0.6248], ["O", 0.4415, 0.2162, 0.788], ["Zn", 0.8323, 0.0837, 0.2759], ["O", 0.0582, 0.2612, 0.4353], ["O", 0.4714, 0.8391, 0.3666], ["O", 0.6839, 0.408, 0.69], ["Zn", 0.6004, 0.1371, 0.1936], ["O", 0.7553, 0.935, 0.2786], ["Zn", 0.9042, 0.2501, 0.4933], ["Zn", 0.8187, 0.3334, 0.3013], ["Zn", 0.5279, 0.4717, 0.7103], ["Zn", 0.7618, 0.2783, 0.0534], ["Zn", 0.4578, 0.4952, 0.9984], ["O", 0.3909, 0.5536, 0.3643], ["Zn", 0.4835, 0.2886, 0.925], ["O", 0.5422, 0.4353, 0.872], ["O", 0.7522, 0.7455, 0.7323], ["O", 0.4861, 0.629, 0.7015], ["Zn", 0.4752, 0.4423, 0.4476], ["O", 0.9156, 0.8186, 0.8826], ["O", 0.7525, 0.2117, 0.2097], ["O", 0.7644, 0.7803, 0.0699], ["Zn", 0.4661, 0.3214, 0.1774], ["Zn", 0.8966, 0.2382, 0.8441], ["O", 0.9583, 0.3901, 0.8113], ["O", 0.5383, 0.8976, 0.7153], ["Zn", 0.6912, 0.6338, 0.3886], ["O", 0.1639, 0.4915, 0.2674], ["Ga", 0.5509, 0.9186, 0.866], ["O", 0.0159, 0.8954, 0.381], ["Zn", 0.0271, 0.8887, 0.5416], ["O", 0.3844, 0.1268, 0.1648], ["O", 0.549, 0.0988, 0.3466], ["O", 0.361, 0.8131, 0.8472], ["O", 0.1901, 0.5599, 0.5081], ["O", 0.8712, 0.0166, 0.0499], ["O", 0.9734, 0.0915, 0.8293], ["O", 0.1399, 0.3693, 0.6636], ["Zn", 0.2224, 0.3329, 0.0395], ["O", 0.3005, 0.7721, 0.6233], ["Zn", 0.8675, 0.6996, 0.1773], ["O", 0.5959, 0.2275, 0.0471], ["Zn", 0.9351, 0.6366, 0.4765], ["Zn", 0.7034, 0.4087, 0.8545], ["Zn", 0.0867, 0.7808, 0.2855], ["O", 0.2371, 0.7354, 0.3145], ["O", 0.5812, 0.1796, 0.5874], ["Ga", 0.0023, 0.9751, 0.1204], ["O", 0.3474, 0.8785, 0.0875], ["O", 0.6997, 0.9747, 0.8957], ["O", 0.995, 0.0917, 0.2255], ["O", 0.7702, 0.443, 0.9984], ["O", 0.3804, 0.9782, 0.5745], ["Zn", 0.4725, 0.5698, 0.2364], ["Zn", 0.1763, 0.2701, 0.5414], ["Ga", 0.2063, 0.5918, 0.9149], ["O", 0.0006, 0.8225, 0.1475], ["Zn", 0.3274, 0.9192, 0.7194], ["O", 0.139, 0.4592, 0.9556], ["Ga", 0.3563, 0.6867, 0.7562], ["Zn", 0.7025, 0.514, 0.1189], ["Zn", 0.1131, 0.0904, 0.911], ["O", 0.7192, 0.629, 0.2296], ["O", 0.2297, 0.0741, 0.3429], ["O", 0.3819, 0.3509, 0.0428], ["Zn", 0.2178, 0.1042, 0.1789], ["Zn", 0.0017, 0.7362, 0.9989], ["Zn", 0.0171, 0.5338, 0.2127], ["O", 0.9666, 0.6602, 0.3146], ["Zn", 0.1642, 0.6817, 0.6112], ["O", 0.8888, 0.9308, 0.6346], ["Zn", 0.7941, 0.0485, 0.5478], ["Zn", 0.3693, 0.8047, 0.242], ["Zn", 0.7509, 0.7849, 0.9044], ["O", 0.8561, 0.1863, 0.6395], ["Ga", 0.4389, 0.0051, 0.0862], ["Zn", 0.985, 0.0749, 0.6691], ["O", 0.2003, 0.2284, 0.9046], ["O", 0.2297, 0.5908, 0.7514], ["Zn", 0.6079, 0.2292, 0.4274], ["Zn", 0.6257, 0.7444, 0.1331], ["O", 0.4777, 0.3094, 0.3397], ["O", 0.7297, 0.235, 0.8483], ["O", 0.1574, 0.2597, 0.1685]]}, "structure_after_r2scan": {"lattice_angstrom": [[11.729, -0.07, 0.131], [-0.07, 12.067, -0.035], [0.131, -0.035, 11.715]], "sites_fractional": [["Zn", 0.7442, 0.4527, 0.5414], ["Zn", 0.2282, 0.8803, 0.9626], ["Zn", 0.5435, 0.0149, 0.5956], ["Zn", 0.3839, 0.1601, 0.3424], ["O", 0.3233, 0.2026, 0.5162], ["O", 0.5787, 0.9757, 0.1414], ["O", 0.5511, 0.4771, 0.1358], ["O", 0.9021, 0.4992, 0.5433], ["Zn", 0.5988, 0.946, 0.349], ["O", 0.9507, 0.5938, 0.0692], ["Zn", 0.3941, 0.8232, 0.5024], ["O", 0.4726, 0.025, 0.9251], ["O", 0.9497, 0.3824, 0.2291], ["Zn", 0.6039, 0.7071, 0.7492], ["O", 0.7866, 0.744, 0.4739], ["O", 0.1404, 0.0079, 0.0531], ["Zn", 0.7271, 0.8402, 0.6095], ["Zn", 0.1079, 0.3498, 0.3041], ["Zn", 0.3318, 0.1191, 0.8491], ["O", 0.4154, 0.4068, 0.6019], ["O", 0.9224, 0.2788, 0.006], ["O", 0.7527, 0.3119, 0.4435], ["Zn", 0.8481, 0.8622, 0.3772], ["O", 0.8887, 0.1009, 0.4262], ["Zn", 0.7354, 0.9435, 0.0992], ["Zn", 0.9876, 0.434, 0.6536], ["O", 0.4727, 0.7054, 0.1534], ["O", 0.1568, 0.7317, 0.9461], ["Zn", 0.2625, 0.0488, 0.5053], ["Zn", 0.4322, 0.245, 0.6312], ["Ga", 0.238, 0.5862, 0.3644], ["Zn", 0.9948, 0.2341, 0.138], ["O", 0.0157, 0.7378, 0.599], ["Zn", 0.6989, 0.2411, 0.6835], ["Zn", 0.8661, 0.9827, 0.8851], ["O", 0.2284, 0.9953, 0.8336], ["Zn", 0.4239, 0.7491, 0.9972], ["Zn", 0.9463, 0.4483, 0.9795], ["O", 0.6739, 0.9576, 0.5059], ["Zn", 0.1234, 0.3445, 0.8265], ["O", 0.3615, 0.6105, 0.9356], ["O", 0.5823, 0.7652, 0.9171], ["Zn", 0.6268, 0.1176, 0.9201], ["Zn", 0.0567, 0.0738, 0.385], ["Zn", 0.9217, 0.7851, 0.7261], ["O", 0.1043, 0.0356, 0.5635], ["O", 0.6187, 0.5192, 0.4666], ["Zn", 0.2682, 0.4736, 0.6244], ["O", 0.4458, 0.2114, 0.7904], ["Zn", 0.8307, 0.086, 0.2747], ["O", 0.0604, 0.2653, 0.4347], ["O", 0.4737, 0.8384, 0.3663], ["O", 0.6851, 0.4051, 0.6892], ["Zn", 0.5955, 0.1371, 0.191], ["O", 0.7559, 0.9383, 0.2738], ["Zn", 0.9047, 0.2514, 0.4918], ["Zn", 0.8157, 0.3343, 0.2972], ["Zn", 0.5278, 0.4679, 0.7056], ["Zn", 0.7576, 0.2763, 0.0489], ["Zn", 0.4584, 0.5023, 0.9976], ["O", 0.3903, 0.5546, 0.37], ["Zn", 0.48, 0.2931, 0.9246], ["O", 0.5405, 0.4373, 0.8697], ["O", 0.7607, 0.7343, 0.7405], ["O", 0.4859, 0.6234, 0.6954], ["Zn", 0.4748, 0.4396, 0.445], ["O", 0.9224, 0.8241, 0.8837], ["O", 0.7506, 0.211, 0.2085], ["O", 0.7639, 0.782, 0.0738], ["Zn", 0.4746, 0.3277, 0.1727], ["Zn", 0.895, 0.239, 0.8411], ["O", 0.9584, 0.3899, 0.8088], ["O", 0.5719, 0.8837, 0.6993], ["Zn", 0.689, 0.64, 0.3992], ["O", 0.1643, 0.4949, 0.2639], ["Ga", 0.55, 0.9051, 0.8533], ["O", 0.0087, 0.898, 0.3819], ["Zn", 0.0259, 0.8914, 0.5433], ["O", 0.3819, 0.1237, 0.1576], ["O", 0.5444, 0.1001, 0.3466], ["O", 0.3769, 0.8196, 0.841], ["O", 0.1867, 0.5572, 0.5105], ["O", 0.8719, 0.0167, 0.0479], ["O", 0.9731, 0.0955, 0.83], ["O", 0.1426, 0.3667, 0.6619], ["Zn", 0.2219, 0.3338, 0.0389], ["O", 0.3002, 0.7708, 0.6258], ["Zn", 0.867, 0.7054, 0.1828], ["O", 0.5898, 0.2273, 0.0473], ["Zn", 0.9292, 0.6439, 0.4802], ["Zn", 0.7033, 0.4077, 0.8547], ["Zn", 0.0822, 0.782, 0.2905], ["O", 0.2333, 0.7348, 0.319], ["O", 0.5831, 0.1762, 0.5875], ["Ga", 0.9992, 0.973, 0.1214], ["O", 0.3461, 0.8756, 0.0881], ["O", 0.6967, 0.972, 0.8954], ["O", 0.9969, 0.0921, 0.2235], ["O", 0.7705, 0.4409, 0.9988], ["O", 0.3825, 0.9749, 0.5807], ["Zn", 0.4772, 0.5715, 0.2409], ["Zn", 0.1809, 0.2682, 0.5377], ["Ga", 0.2055, 0.5907, 0.9155], ["O", 0.0016, 0.8234, 0.1484], ["Zn", 0.3093, 0.9142, 0.7179], ["O", 0.139, 0.4582, 0.956], ["Ga", 0.3602, 0.6875, 0.7582], ["Zn", 0.7099, 0.5199, 0.1203], ["Zn", 0.1103, 0.0924, 0.9143], ["O", 0.715, 0.6322, 0.2351], ["O", 0.2289, 0.0732, 0.3432], ["O", 0.3814, 0.3592, 0.044], ["Zn", 0.2145, 0.1063, 0.1777], ["Zn", 0.0023, 0.7374, 0.9989], ["Zn", 0.0156, 0.5366, 0.2116], ["O", 0.9638, 0.6599, 0.3159], ["Zn", 0.1633, 0.6784, 0.6137], ["O", 0.8845, 0.934, 0.6412], ["Zn", 0.7958, 0.0523, 0.5522], ["Zn", 0.3666, 0.8039, 0.2446], ["Zn", 0.7563, 0.7815, 0.9083], ["O", 0.8586, 0.1882, 0.6419], ["Ga", 0.4375, 0.0019, 0.082], ["Zn", 0.9864, 0.0769, 0.6696], ["O", 0.202, 0.2273, 0.9031], ["O", 0.2301, 0.5921, 0.751], ["Zn", 0.6089, 0.2272, 0.4256], ["Zn", 0.6244, 0.7439, 0.1406], ["O", 0.4798, 0.3096, 0.3358], ["O", 0.7253, 0.2333, 0.851], ["O", 0.1569, 0.2596, 0.169]]}, "run_times": ["r²SCAN and HSE06 on the channel's crystal in our DFT code (8 atoms): 8 s on 16 vCPUs (Intel Xeon).", "melt, quench and vibrations of the glass with PET-MAD, 6 runs (131 atoms): 1,532 to 5,170 s each on 4 vCPUs (AMD EPYC, Intel Xeon).", "r²SCAN relaxation of the glass in our DFT code, 6 runs (131 atoms): 187 to 1,003 s each on 16 vCPUs (AMD EPYC, Intel Xeon).", "levels of the glass in our DFT code, once with HSE06 and twice with dielectric-dependent PBE0, 6 runs (131 atoms): 828 to 1,138 s each on 16 vCPUs (Intel Xeon).", "melt and quench of the insulator on the channel with PET-MAD, 10 runs (309 atoms): 700 to 1,623 s each on 16 vCPUs (AMD EPYC, Intel Xeon).", "r²SCAN relaxation of the stack in our DFT code, 10 runs (405 atoms): 390 to 910 s each on 16 vCPUs (AMD EPYC, Intel Xeon)."]}